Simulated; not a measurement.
{"formula": "Nb4VMo3", "space_group": "Pmmm", "property": "plasma frequency and Fermi velocity", "method": {"name": "r²SCAN", "program": "The DFT code and BoltzTraP2 26.3.1", "known_error": "In our tests on 28 metals, its plasma frequencies missed the measured ones by 13% in the median and were mostly too high, most of all in the magnets Fe and FeSn, at 1.7 and 2.6 times the measured."}, "notes": ["BoltzTraP2 interpolated the bands from 13000 irreducible k-points. The sums over the Fermi surface are at 300 K, without spin–orbit coupling. The plasma frequency is Drude's, unscreened. All electrons are taken to have one mean free path λ, which isn't calculated. Correlations that make electrons heavier are left out.", "These are the figures of the magnetic order that is given, and can change much with that order.", "The remaining notes are on the crystal's structure and ground state.", "A non-collinear magnetic order, of which none was calculated, may be lower.", "r²SCAN can give a metal moments that are too large, or that the real one lacks, and can choose the wrong order."], "values": {"plasma_frequency_eV": 5.28, "rms_fermi_velocity_1e5_m_per_s": 4.77, "resistivity_times_mean_free_path_1e-16_ohm_m2": 9.33, "lowest_plasma_frequency_eV": 4.2, "highest_plasma_frequency_eV": 6.2, "resistivity_times_mean_free_path_along_best_axis_1e-16_ohm_m2": 7.05, "resistivity_times_mean_free_path_along_worst_axis_1e-16_ohm_m2": 13.6}, "structure": {"cell": {"a": 3.216, "b": 4.532, "c": 9.086}, "sites": [["Nb", "1a", 0, 0, 0], ["Nb", "1c", 0, 0, 0.5], ["Nb", "2r", 0, 0.5, 0.2511], ["V", "1f", 0.5, 0.5, 0], ["Mo", "1h", 0.5, 0.5, 0.5], ["Mo", "2s", 0.5, 0, 0.2457]], "relaxed_in": "r²SCAN", "starting_structure": "a calculated one from the Alexandria database"}, "ground_state": {"method": "r²SCAN", "program": "dft", "energy_above_hull_meV_per_atom": 25, "magnetic_order": "antiferromagnetic"}, "notes_on_the_results": {"notes": ["The plasma frequency is 6.20 eV along a, 5.24 along b and 4.20 along c, with a root mean square of 5.28. On their own k-mesh, these sums have 0.78 states per eV and atom at the Fermi level.", "The resistivity times λ is 7.05 × 10⁻¹⁶ Ω m² along a, 9.42 along b and 13.6 along c, with a harmonic mean of 9.33."]}, "run_times": {"this_property": ["r²SCAN single point with band energies, 63 runs (16 atoms, 320 k-points, spin-polarised): from 44 s (bands at 60 k-points) to 91 s (bands at 418 k-points) on 16 vCPUs (AMD EPYC), summing to 74 min.", "BoltzTraP2, band interpolation and Boltzmann transport, 5 runs (16 atoms): from 6 s (28 bands, 60 irreducible k-points) to 64 s (30 bands, 2,363 irreducible k-points) on 4 vCPUs, summing to 1.8 min.", "BoltzTraP2, band interpolation and Boltzmann transport, 2 runs (16 atoms, 30 bands): 2.4 min (6,265 irreducible k-points) and 11 min (13,000 irreducible k-points) on 32 vCPUs.", "Together these used 27 vCPU-hours."]}}